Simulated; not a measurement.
{"formula": "Sr6TiO8", "space_group": "Fm-3m", "property": "doping limits", "method": {"name": "r²SCAN supercells of the charged native defects, at one k-point, corrected for their size, and set against HSE06's band edges", "program": "VASP 6.6.1, with our DFT code for the band edges and the permittivity, and pydefect 0.10.1 for the correction", "known_error": "Where two crystals' limits differed by 0.75 eV or more, the one with the lower value had reached the higher measured carrier density in 26 of 26 p-type pairs, mostly against three oxides, and 36 of 47 n-type ones, and in wide gaps the limits can be too hopeful by 0.7 eV or more."}, "notes": ["The limits are from vacancies of Sr, Ti and O; interstitial Sr, Ti and O; the antisites O on Sr, O on Ti, Sr on O, Ti on O, Ti on Sr and Sr on Ti. Net charges are in brackets, with any spin. With its electrons paired, each is taken at its usual charges, or, if it has none, at growing charges of both signs, up to one that is too great for it, and beyond 4 only as far as its ions' full charges lead. Unpaired electrons are tried where one of those states has a level for them. A listed state needn't be the defect's stable one anywhere in the gap, and at a high charge may include carriers that the host traps beside it. The supercell has 60 atoms, and its images lie 10.0 Å apart. There, at one mean-value k-point, away from Γ, VASP relaxed 100 defect structures with PBEsol, and then, with r²SCAN, each defect's best at each charge that it held. A relaxation stops, often at its first step in the second functional, once it is predicted to gain under 4 meV more in the first or 8 meV in the second, and that gain is counted. One that runs out of steps may have up to 50 meV left. The size correction (after Kumagai and Oba) uses a static permittivity of 21.", "A limit is the Fermi level at which the first of these native defects costs nothing, and says nothing of whether a dopant dissolves or is shallow.", "The remaining notes are on the crystal's structure and ground state.", "In a wide-gap oxide of Ti, V, Nb, Ta, Mo or W, the gap in r²SCAN is typically 0 to 15% below the measured edge of absorption, by our tests."], "caution": "Some of these results are doubtful; see the notes after them.", "structure": {"cell": {"a": 10.024}, "sites": [["Sr", "24d", 0, 0.25, 0.25], ["Ti", "4a", 0, 0, 0], ["O", "8c", 0.25, 0.25, 0.25], ["O", "24e", 0.203, 0, 0]], "relaxed_in": "r²SCAN", "starting_structure": "a guess, made by putting other elements into a structure that a learned potential had relaxed, and scaling its cell"}, "values": {"host_band_gap_eV": 4.75, "p_type_limit_above_valence_band_eV": 1.49, "n_type_limit_below_conduction_band_eV": 0.26, "growth_for_these_limits": "the best for each doping", "are_only_lower_bounds": true}, "ground_state": {"method": "r²SCAN", "program": "our DFT code", "energy_above_hull_meV_per_atom": 74, "magnetic_order": "none"}, "notes_on_the_results": {"notes": ["Aligned by the mean electrostatic potential, HSE06's valence-band top lies 0.73 eV below r²SCAN's, and its conduction-band bottom 0.30 eV above r²SCAN's, whose gap is 3.71 eV with the supercell's settings. HSE06 can make a gap this wide too narrow, and both limits too hopeful. In our tests the limits were up to 0.7 eV too hopeful in main-group oxides and nitrides, and the gaps fell shortest in salts, while those of titanates and a tantalate were about right. The chemical potentials are bounded by the crystal's competing phases, calculated in our DFT code with r²SCAN at 0 K, and by O₂ at 1000 K and 1 bar, with free energies from CODATA and the NIST-JANAF tables. Any lower form of its own formula is ignored. These energies put the crystal 74 meV per atom above its competing phases of other formulas, so it is taken as level with them, which narrows the chemical potentials' range or fixes them. No growth is in equilibrium with so unstable a crystal. Its own atoms' chemical potentials are on average 0.07 eV higher than those that are used, and one element's may be many times that, which could shift a limit either way.", "p-type limit: 1.49 eV, counted from the valence-band top into the gap. With the Fermi level there, interstitial Sr (2+) costs nothing. This is with chemical potentials, counted from the elements at 0 K, of −4.85 eV for Sr, −9.32 eV for Ti and −1.10 eV for O, in equilibrium with O₂ gas at 1000 K and 1 bar, solid SrO from the Materials Project and solid Sr₂TiO₄ from the Materials Project.", "In that growth, with the Fermi level at the valence-band top, the formation energies, in the order in which the donors would pin it, are −2.99 eV for interstitial Sr (2+), −3.73 eV for interstitial Ti (4+), −1.70 eV for the O vacancy (2+), −3.17 eV for Sr on O (4+), −1.30 eV for Ti on Sr (2+), −1.38 eV for interstitial Ti (3+, spin 1/2), −1.95 eV for Ti on O (6+), −0.95 eV for Sr on O (3+, spin 1/2), −1.20 eV for Ti on O (5+, spin 1/2), 1.07 eV for Ti on O (4+, spin 1), 1.13 eV for the O vacancy (+, spin 1/2), 2.50 eV for Sr on O (2+), 2.77 eV for O on Sr (2+), 4.38 eV for Ti on O (3+, spin 1/2), 2.46 eV for Ti on Sr (+, spin 1/2), 3.05 eV for O on Sr (+, spin 1/2), 7.76 eV for Ti on O (2+, spin 1), 4.83 eV for O on Ti (+, spin 1/2) and 11.79 eV for Ti on O (+, spin 3/2). For a lower form of Ti on O (6+) there is only a rough estimate from PBEsol, by which it would pin the Fermi level later. Interstitial Sr (2+) has 6 O at 2.38 to 2.77 Å.", "n-type limit: 0.26 eV, counted from the conduction-band bottom into the gap. With the Fermi level there, Sr on Ti (2−) costs nothing. By HSE06's edges that is too near the edge to tell whether n-type doping is hindered. This is with chemical potentials, counted from the elements at 0 K, of −0.26 eV for Sr, −0.14 eV for Ti and −5.69 eV for O, in equilibrium with solid SrO from the Materials Project, solid Sr₂TiO₄ from the Materials Project and solid Ti₃O from the Materials Project.", "In that growth, with the Fermi level at the conduction-band bottom, the formation energies, in the order in which the acceptors would pin it, are −0.51 eV for Sr on Ti (2−), 0.18 eV for the Sr vacancy (2−), 1.32 eV for the Ti vacancy (4−), 2.20 eV for O on Sr (4−), 1.37 eV for interstitial O (2−), 5.15 eV for O on Ti (6−), 6.13 eV for O on Ti (5−, spin 1/2), 4.04 eV for O on Sr (3−, spin 1/2), 4.13 eV for the Ti vacancy (3−, spin 1/2), 5.71 eV for Ti on O (4−), 6.44 eV for O on Ti (4−), 4.35 eV for Ti on O (2−), 11.39 eV for Sr on O (4−), 9.21 eV for O on Ti (3−, spin 1/2), 6.22 eV for O on Sr (2−), 3.12 eV for Sr on Ti (−, spin 1/2), 3.39 eV for interstitial O (−, spin 1/2), 10.74 eV for Sr on O (3−, spin 1/2), 10.40 eV for Sr on O (2−), 12.30 eV for O on Ti (2−, spin 1), 10.56 eV for O on Sr (−, spin 1/2), 10.77 eV for Sr on O (−, spin 1/2) and 15.66 eV for O on Ti (−, spin 1/2). Where a defect costs more at a greater charge, by these energies it never takes that charge with the Fermi level in the gap. For a lower form of O on Ti (−, spin 1/2) there is only a rough estimate from PBEsol, by which it would pin the Fermi level later. Sr on Ti (2−) has 6 O at 2.50 Å, where Ti had 6 O at 2.04 Å.", "The O vacancy (3+), O on Sr (4+), O on Sr (3+), O on Ti (2+) and Sr on O (5+) are left out, since each doesn't hold that charge here, and takes electrons from the valence band or from distant atoms. Ti on O (−) and Ti on O (3−) are left out, since each doesn't hold that charge here, and gives electrons to the conduction band or to distant atoms. Whether a defect holds a charge was tested only in PBEsol or r²SCAN, so a state that is left out might be held with the Fermi level between r²SCAN's band edge and HSE06's. The n-type limit lies beyond r²SCAN's own band edge, so such a state could pin the Fermi level sooner. A hole or an electron in a wide orbital that is made of a band's own states is taken to move with that band's edge from r²SCAN to HSE06. The formation energies above include that change, which is 0.73 eV for O on Sr (−, spin 1/2), 0.60 eV for Sr on O (4−), 0.30 eV for Sr on O (3−, spin 1/2), 0.60 eV for Ti on O (2−) and 1.81 eV for Ti on O (4−).", "A self-trapped electron in the perfect crystal, which isn't counted here, costs nothing with the Fermi level 0.81 eV below the conduction-band bottom, so by this method it pins the Fermi level there first."]}, "run_times": {"this_property": ["Our DFT code, r²SCAN single point (15 atoms, 4×4×4 k-mesh): 6 s on 4 vCPUs (AMD EPYC).", "Our DFT code, HSE06 single point with band energies (15 atoms, 3×3×3 k-mesh, bands at 1 k-point): 20 s on 16 vCPUs (AMD EPYC).", "Our DFT code, r²SCAN single point with band energies (15 atoms, 4×4×4 k-mesh, bands at 4 k-points): 7 s on 4 vCPUs (AMD EPYC).", "Our DFT code, r²SCAN DFPT Γ-point phonons, permittivity and Born charges with their ground state (15 atoms, 4×4×4 k-mesh, further k-points of its own for the field's response): 46 s on 16 vCPUs (AMD EPYC).", "pydefect, finite-size charge corrections, 148 runs: 2 to 4 s each on 4 vCPUs, summing to 5.7 min.", "Its runs, timed or not, include those on the perfect crystal, and any on an element, but not those behind its hull of competing phases."]}}